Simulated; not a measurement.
{"formula": "Rb2SF6", "space_group": "Fm-3m", "property": "effective masses", "method": {"name": "r²SCAN without spin–orbit coupling or phonons, as the bare bands' conductivity masses, averaged over each edge's carriers at 300 K", "program": "The DFT code and BoltzTraP2 26.3.1", "known_error": "We have no test on bands as narrow as its holes', whose masses depend strongly on the functional, and whose real carriers often hop as small polarons, while in our tests the electrons' masses of 12 semiconductors were 8% off HSE06's."}, "notes": ["The distance to the next band is the least at one k-point, among the states within 0.1 eV of the edge.", "The remaining notes are on the crystal's structure and ground state.", "The gap of a halide in r²SCAN is typically 25 to 35% too narrow, by our tests."], "structure": {"cell": {"a": 8.519}, "sites": [["Rb", "8c", 0.25, 0.25, 0.25], ["S", "4a", 0, 0, 0], ["F", "24e", 0.2185, 0, 0]], "relaxed_in": "r²SCAN", "starting_structure": "a calculated one, made by putting other elements into a structure from the Materials Project or the Crystallography Open Database and relaxing it with the learned potential PET-OMat"}, "values": {"electron_mass_mₑ": 1.7, "electron_density_of_states_mass_mₑ": 4.2, "effective_density_of_conduction_states_at_300_K_per_cm3": 2.2e+20, "conduction_bottom_at": "L", "distance_to_the_next_conduction_band_eV": 0.36, "hole_mass_mₑ": 7.3, "hole_density_of_states_mass_mₑ": 20, "effective_density_of_valence_states_at_300_K_per_cm3": 2.2e+21, "valence_top_at": "W", "distance_to_the_next_valence_band_eV": 2.77}, "ground_state": {"method": "r²SCAN", "program": "dft", "energy_above_hull_meV_per_atom": 69, "magnetic_order": "none"}, "run_times": {"this_property": ["r²SCAN single point with band energies, 3 runs (9 atoms, 4×4×4 k-mesh): from 7 s (bands at 20 k-points) to 12 s (bands at 123 k-points) on 4 vCPUs (Intel Xeon), summing to 27 s.", "r²SCAN single point with band energies, 2 runs (9 atoms, 4×4×4 k-mesh, bands at 320 k-points): 6 to 9 s each on 16 vCPUs (Intel Xeon).", "BoltzTraP2, band interpolation and Boltzmann transport (9 atoms, 4 bands, 136 irreducible k-points): 4 s on 4 vCPUs (AMD EPYC).", "Together these used 6.1 vCPU-minutes."]}}